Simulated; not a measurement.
{"formula": "CaMnC", "space_group": "P4/nmm", "property": "electric field gradients and quadrupole couplings", "method": {"name": "r²SCAN+rVV10", "program": "dft", "known_error": "In our tests on 74 crystals, none a known magnet or with a U, 83 quadrupole couplings lay typically 10% from the measured ones, but small ones can be far off, and in four salts with nearly degenerate d orbitals Fe's Mössbauer splittings were mostly 1.6 to 3 times too large."}, "notes": ["The gradients are for atoms at rest. Vzz is the tensor's principal value of largest size. A coupling is the size of eQVzz/h, for the isotope's tabulated quadrupole moment Q (Stone, IAEA, INDC(NDS)-0833, 2021).", "The gradients are those of the magnetic state, whose order, uneven filling of the orbitals or slight distortion can give a site a gradient or an asymmetry that the structure's symmetry forbids. Where it makes a site's atoms differ, the largest is given. An NQR line leaves out the hyperfine field of that order, which would split it.", "The remaining notes are on the crystal's structure and ground state.", "r²SCAN+rVV10 can give a metal moments that are too large, or that the real one lacks, and can choose the wrong order."], "caution": "Some of these results are doubtful; see the notes after them.", "values": {"sites": {"Ca": {"Vzz_1e21_V_per_m2": -3.27, "asymmetry": 0.0, "isotope": "43Ca", "quadrupole_coupling_size_MHz": 3.23, "highest_NQR_line_MHz": 0.691}, "Mn": {"Vzz_1e21_V_per_m2": 5.53, "asymmetry": 0.0, "Vzz_axis": "along c", "isotope": "55Mn", "quadrupole_coupling_size_MHz": 44.1, "highest_NQR_line_MHz": 13.2}, "C": {"Vzz_1e21_V_per_m2": 0.74, "asymmetry": 0.0}}}, "structure": {"origin_choice": 2, "cell": {"a": 3.407, "c": 8.379}, "sites": [["Ca", "2c", 0.25, 0.25, 0.3012], ["Mn", "2a", 0.75, 0.25, 0], ["C", "2c", 0.25, 0.25, 0.874]], "relaxed_in": "r²SCAN+rVV10", "starting_structure": "a calculated one from the Open Quantum Materials Database"}, "ground_state": {"method": "r²SCAN+rVV10", "program": "dft", "energy_above_hull_meV_per_atom": 44, "magnetic_order": "antiferromagnetic"}, "notes_on_the_results": {"notes": ["By Löwdin's projections, Mn's d orbitals hold 5.78 electrons, and dxy + dx²−y² − (dxz + dyz)/2 − dz² is +0.02, with z along the axis of Vzz. These counts move charge from anions to cations, so they compare only between sites with like neighbours, and to about 0.03 electron. A positive imbalance makes Vzz more positive, but uneven p orbitals, which aren't counted, often outweigh it.", "At Ca and C, a coarser mesh of k-points may change the gradient by up to a quarter, or by 0.04 × 10²¹ V/m² where it is small."]}, "run_times": {"this_property": ["r²SCAN+rVV10 single point with electric field gradients, 2 runs (12 atoms, spin-polarised): 13 s (484 k-points) and 29 s (1,014 k-points) on 16 vCPUs (AMD EPYC).", "r²SCAN+rVV10 single point (12 atoms, 484 k-points, spin-polarised): 20 s on 16 vCPUs (AMD EPYC).", "Together these used 17 vCPU-minutes."]}}